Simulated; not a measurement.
{"formula": "Cs3LiIrO4", "space_group": "C2/c", "property": "altermagnetism and spin splitting", "method": {"name": "r²SCAN", "program": "dft", "known_error": "Its classing of a given order agreed with a second analysis for all 137 antiferromagnets in our tests, and r²SCAN overstated the largest splitting by 40% in the one metal that we set against photoemission (Yang et al., arXiv:2405.12575)."}, "notes": ["These values belong to the calculated collinear order, which may well not be the real one, and another order would have others.", "The remaining notes are on the crystal's structure and ground state.", "With spin–orbit coupling a gap in r²SCAN is usually too narrow, so it needn't be nearer the real one than the gap without.", "The magnetic orders were compared without spin–orbit coupling, which is strong on Ir, and can change which is lowest.", "r²SCAN can choose the wrong magnetic order, or give one to a crystal that really has none."], "caution": "The crystal's structure or ground state is in some doubt; see the notes after the results.", "structure": {"cell": {"a": 11.192, "b": 10.685, "c": 6.44, "beta": 106.14}, "sites": [["Cs", "4e", 0, 0.094, 0.25], ["Cs", "8f", 0.1567, 0.4114, 0.4736], ["Li", "4e", 0, 0.7681, 0.25], ["Ir", "4c", 0.25, 0.25, 0], ["O", "8f", 0.0943, 0.3185, 0.0141], ["O", "8f", 0.1579, 0.1451, 0.7683]], "relaxed_in": "r²SCAN", "starting_structure": "a calculated one from the Open Quantum Materials Database"}, "values": {"is_altermagnet": true, "largest_spin_moment_within_a_sphere_μB": 1.18, "wave_type": "d", "mean_splitting_in_the_top_1_eV_of_filled_states_eV": 0.011, "mean_splitting_in_the_bottom_1_eV_of_empty_states_eV": 0.017, "largest_splitting_in_those_filled_states_eV": 0.058, "is_clearly_below_other_sorts_of_order": false, "best_other_order_less_best_altermagnet_meV_per_magnetic_atom": 0.5}, "ground_state": {"method": "r²SCAN", "program": "dft", "energy_above_hull_meV_per_atom": 0, "magnetic_order": "antiferromagnetic"}, "notes_on_the_results": {"notes": ["In the calculated order, spins are opposed in all of the Ir–Ir pairs at 5.63 Å and in all at 6.24 Å. The real crystal's pattern can be another.", "It is an altermagnet, of d-wave type. No translation or inversion takes one spin's atoms to the other's, but a twofold rotation does. So the two spins' bands are split, with a sign that changes across two surfaces through Γ. Of the orders that were searched, the best that isn't an altermagnet lies within 0.5 meV per Ir of it, which is too close to rank. That compares the best order of each sort on the structure and k-points of the search's rougher runs, and so leaves out what each gains by relaxing. An order that alternates from cell to cell is no altermagnet. For each of the 5 distinct ways to double the cell, the one that is most like this order was also run, with no atom moved from this order's own relaxed structure. The lowest of those, which alternates across the (1 1 −1) planes, lies within 0.5 meV per Ir of it, which is too close to rank. The energy that is given for the best other order counts the lowest of the doubled cells too.", "The splittings leave out spin–orbit coupling, and are between each band and the same band of the other spin at its k-point. A mean splitting is over a mesh of 251 k-points that is skewed to keep off the planes where symmetry allows no splitting. The largest splitting found in the top 1 eV of the filled states is 0.058 eV, between −0.49 and −0.44 eV from the valence top, at a point near k = (0.33, 0.33, 0). Bands are paired in order of energy, which understates a splitting where they cross. Here k is in the reciprocal axes of the conventional cell. Spin–orbit coupling can quench or turn the moments of Ir, so the real order is unsure.", "The remaining notes are on the crystal's structure and ground state.", "Without a U, the gap in r²SCAN of a compound with moments on an open d shell can be several times too narrow."]}, "run_times": {"this_property": ["r²SCAN single point with band energies (18 atoms, 120 k-points, bands at 125 k-points, spin-polarised): 65 s on 16 vCPUs (Intel Xeon).", "r²SCAN single point, 6 runs (spin-polarised): from 24 s (18 atoms, 64 k-points) to 76 s (36 atoms, 32 k-points) on 16 vCPUs (Intel Xeon), summing to 5.8 min.", "Together these used 1.8 vCPU-hours."]}}